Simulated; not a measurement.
{"property": "capture of carriers at a defect's level", "host": "zinc-blende ZnSe", "formula": "ZnSe", "space_group": "F-43m", "defect": "a vacancy of Zn", "symbol": "v_Zn", "level": "(+1/0)", "series": ["Capture at the levels of v_Zn in zinc-blende ZnSe", "Capture at the (+1/0) level of v_Zn in zinc-blende ZnSe, alone and with a neighbouring defect", "Capture at the (+1/0) level of defects on a site of Zn in zinc-blende ZnSe", "Capture at the (+1/0) level of a vacancy on a cation's site, in several hosts"], "method": "Every value is calculated by DFT, and not measured, in our plane-wave PAW DFT code. Each is under its method's name: the screened hybrid HSE06; DD-r²SCAN, which is r²SCAN with a share of 1/ε∞ = 0.156 of unscreened exact exchange; the middle-range hybrid HISS; or plain r²SCAN, whose gap is too narrow. The cell has 216 sites, on r²SCAN's lattice, with one mean-value k-point and smooth cutoffs centred on 300 eV (HSE06 and HISS) and 360 eV (DD-r²SCAN and r²SCAN). The defect's runs and the band edges take large frozen cores for Se. Each charge's start came from a search of many sites, shapes and spins in r²SCAN and HSE06, on an earlier build. HSE06 relaxed those starts. To find two states that a downhill path joins, one charge's structure is then given the other charge and relaxed. Each method relaxed both states at those spins, and followed each along the line through the minima, with closed shells kept unpolarised. Lower electronic states were searched for at both minima's structures, and not at the other points. The points take a looser SCF tolerance than the default, which moved a test's energy by under 0.2 meV. Where the carrier leaves its orbital on the defect, the difference of the two curves is extended as a straight line. Levels have Kumagai and Oba's correction (Phys. Rev. B 89, 195205), and count from that method's own band edges. The ions beyond the cell are added, as a second vibration that a point charge displaces, to the relaxation energies, Huang–Rhys factors, light, barriers and cross-sections. Cross-sections follow Alkauskas, Yan and Van de Walle (Phys. Rev. B 90, 075202), on each method's anharmonic curves. All take HSE06's electron–phonon coupling with the bands within 26 meV of the edge, uncorrected for the cell's charge, and a point charge's Sommerfeld factor at HSE06's harmonic mean mass. That analysis is by our own code. There is no spin–orbit coupling, dispersion term, vibrational entropy or narrowing of the gap by vibrations.", "lab_check": {"result": "This kind missed most of the marks that were set before it was compared with measurements. Only its levels passed. The figures are HSE06's, mostly for Si, Ge and GaN, and no gate oxide or silicon nitride was checked.", "levels": "Passed in HSE06 and DD-r²SCAN, and missed in the other two. 55 of 57 were found, and missed by 0.13 eV on average (10% of the gap), and by up to 0.67. DD-r²SCAN's missed by 0.13, HISS's by 0.18 and r²SCAN's by 0.28. Differences within a host missed by 0.14 eV, which is 90% of their mean size, though those over 0.2 eV had the right sign in 93% of pairs. The only three in oxides (Ga₂O₃ and ZnO) were all about 0.4 eV too shallow (34 to 71% of their depth). HSE06's gaps of GaN and AlN are 8% too narrow, and the other hybrids' 5 to 16% too wide. Oxides' gaps may be further off.", "relaxation_energies": "Missed. 20 were too large by 0.17 eV on average (53% of the measured mean), as an offset and not a factor, and the other hybrids' were larger still. In GaN about 0.07 eV of that comes from how the measured ones are defined. Changes within a host were good to 28%, and those over 0.1 eV had the right sign in 96% of pairs. Ten phonon energies were 37% too low, largely as they leave out the ions beyond the cell.", "light": "Missed. All 16 energies were too low, by 0.45 eV on average (17%; DD-r²SCAN's missed by 12% and HISS's by 11%) and by up to 1.3 in ZnO, though changes over 0.2 eV within a host all had the right sign. Ten widths in GaN were within 11% on average, but their order was unreliable.", "cross_sections": "Missed badly. 30 of 44 got a value. The 16 that release under three times their relaxation energy were off by a median factor of 10, and by up to 10⁵. The other 14 were off by a median factor of about 6,000, and by up to 10¹⁰ or more, nearly all too low, as were all 7 at attractive centres.", "barriers": "Missed. The cross-sections' own had a value for only 11, which missed by 0.02 eV on average, or as much as their size. Of the 16 classical barriers on the curves, 8 were under 0.1 eV, and the rest were 0.12 to 2.3 eV. So a high barrier or a small cross-section here doesn't show that the real capture is slow."}, "known_error": "A random sample, of 69 levels of 25 defects, was repeated in HSE06 in a cell about twice as large, at one k-point. In gaps over 2 eV the levels moved by 0.3% of the gap on average, the relaxation energies by 1.5% of their mean and the barriers by 5% of theirs. In narrower gaps those were 1.3%, 7% and 27%, the last mostly in a few cases. Cross-sections typically moved under twofold, but at worst by over 10⁵ (in Ge). By the later, fuller set of those repeats, about one in nine distances between the minima, and one in seven Huang–Rhys factors, moved by 10% or more. Searching 26 crossings in all coordinates changed their barriers by about 20% of their mean, and lowered 5 by over 0.1 eV. In a small cell, VASP's HSE06 repeated 172 sums of the two relaxation energies to 0.3% of their mean in the wider gaps, and to 0.5% in the narrower. In one more it ended in another electronic state, and was 55% higher. A barrier that rests on an extended curve is rough. Searching 61 defects again, with three times the random moves, found a lower state at 7 of their 183 stable charges (4%).", "definitions": "Q is the mass-weighted distance along the straight line from the higher charge's minimum (x = 0) to the lower's (x = 1). A charge's relaxation energy is its energy at the other's structure above its own minimum. Its phonon energy is from the cell's curvature along Q about that minimum, and its Huang–Rhys factor counts the phonons in its relaxation. A barrier on the curves is the least classical energy at which the two states meet, with the carrier at its band's edge. Tunnelling or a crossing off the line can make a real activation energy far lower, and a repulsive centre's field adds to it. Marcus's is (released − λ)²/4λ, for the mean relaxation energy λ, where the two are within twofold. A capture is inverted if it releases more than the final charge's relaxation energy. Light's energies are vertical ones, between the level and that band's edge. They're given where they lie in the gap and both charges keep the carrier on the defect, and don't show that it glows. A width is at half height, for a Gaussian. It takes one vibration along the line for all those in the cell, and so is narrower than they would give wherever soft and stiff ones both take part. A cross-section is for direct capture by many phonons alone, into one final structure, and is the coefficient over √(3kT/m), with the density-of-states mass. It leaves out capture through excited or hydrogen-like states, other vibrations, Auger capture and light, so a real one can be far larger. The carrier is taken to be in its band, though many oxides trap holes by themselves. A host's atom between the sites, with an empty site beside it, has sometimes just swung aside by about 1 Å, with its bonds whole. A small v is a vacancy.", "notes_with_values_in_HSE06_unless_they_name_another_method": ["Some of these results are doubtful; see the notes after them."], "band_gap_eV": {"HSE06": 2.42, "DD-r²SCAN": 2.81, "HISS": 2.86, "r²SCAN": 1.87}, "level_above_valence_band_eV": {"HSE06": 0.07, "DD-r²SCAN": 0.22, "HISS": 0.24, "r²SCAN": -0.03}, "distance_between_the_minima_u½Å": {"HSE06": 3.62, "DD-r²SCAN": 3.94, "HISS": 4.62, "r²SCAN": 1.44}, "longest_move_of_an_atom_Å": {"HSE06": 0.22, "DD-r²SCAN": 0.26, "HISS": 0.33, "r²SCAN": 0.06}, "part_of_each_relaxation_energy_from_ions_beyond_the_cell_eV": 0.06, "states": [{"charge": 1, "net_spin_μB": 1, "structure_in_HSE06": "A 4-fold site of Zn is empty. Of the host's other atoms, these have drawn together: Se–Se from 4.01 to 2.40 Å. Of the host's other atoms, these have drawn apart: Zn–Se from 2.45 to 3.67 Å and Zn–Se from 2.45 to 3.67 Å.", "relaxation_is_a_rough_one_from_an_extended_curve_in": "HSE06, DD-r²SCAN and HISS", "relaxation_energy_eV": {"HSE06": 0.21, "DD-r²SCAN": 0.24, "HISS": 0.34, "r²SCAN": 0.09}, "phonon_energy_meV": {"HSE06": 10, "DD-r²SCAN": 10, "HISS": 12, "r²SCAN": 11}, "Huang_Rhys_factor": {"HSE06": 17.0, "DD-r²SCAN": 19.0, "HISS": 25.0, "r²SCAN": 4.7}}, {"charge": 0, "net_spin_μB": 0, "structure_in_HSE06": "A 4-fold site of Zn is empty. Of the host's other atoms, these have drawn together: Se–Se from 4.01 to 2.40 Å. Of the host's other atoms, these have drawn apart: Zn–Se from 2.45 to 3.66 Å and Zn–Se from 2.45 to 3.68 Å.", "relaxation_energy_eV": {"HSE06": 0.32, "DD-r²SCAN": 0.38, "HISS": 0.51, "r²SCAN": 0.11}, "phonon_energy_meV": {"HSE06": 13, "DD-r²SCAN": 13, "HISS": 13, "r²SCAN": 14}, "Huang_Rhys_factor": {"HSE06": 22.0, "DD-r²SCAN": 26.0, "HISS": 36.0, "r²SCAN": 5.4}}], "electron_capture": {"reaction": "v_Zn(+1) + e⁻ → v_Zn(0)", "centre": "attractive", "energy_released_eV": {"HSE06": 2.36, "DD-r²SCAN": 2.59, "HISS": 2.62, "r²SCAN": 1.91}, "barrier_rests_on_an_extended_curve_in": "HSE06, DD-r²SCAN and r²SCAN", "barrier_on_the_curves_eV": {"HSE06": "over 2.5", "DD-r²SCAN": "over 2.5", "HISS": "over 2.5", "r²SCAN": "over 2.5"}, "Marcus's_barrier_eV": {"HSE06": "over 2.5", "DD-r²SCAN": "over 2.5", "HISS": "over 2.5", "r²SCAN": "over 2.5"}, "emitted_light_eV": {"HSE06": 2.04, "DD-r²SCAN": 2.22, "HISS": 2.11, "r²SCAN": 1.8}, "its_width_at_0_K_eV": {"HSE06": 0.19, "DD-r²SCAN": 0.2, "HISS": 0.21, "r²SCAN": 0.12}, "doubts_on_the_cross_section": "In HSE06 the capture releases over three times its relaxation energy, where one vibration gives far too little, and other routes usually take over. An attractive centre often captures much faster through its hydrogen-like states.", "direct_multiphonon_cross_section_at_300_K_cm²": {"HSE06": "under 1e-24", "DD-r²SCAN": "under 1e-24", "HISS": "under 1e-24", "r²SCAN": "under 1e-24"}, "in_HSE06": {"coupling_eV_per_u½Å": 0.0024, "coupling_taken_at": "v_Zn(+1)", "Sommerfeld_factor_at_300_K": 6.3}}, "hole_capture": {"reaction": "v_Zn(0) + h⁺ → v_Zn(+1)", "centre": "neutral", "energy_released_eV": {"HSE06": 0.07, "DD-r²SCAN": 0.22, "HISS": 0.24, "r²SCAN": -0.03}, "barrier_rests_on_an_extended_curve_in": "HSE06, DD-r²SCAN and HISS", "barrier_on_the_curves_eV": {"HSE06": 0.03, "DD-r²SCAN": 0.0, "HISS": 0.01, "r²SCAN": 0.05}, "Marcus's_barrier_eV": {"HSE06": 0.04, "DD-r²SCAN": 0.01, "HISS": 0.02, "r²SCAN": 0.04}, "absorbed_light_that_frees_the_carrier_eV": {"HSE06": 0.38, "DD-r²SCAN": 0.59, "HISS": 0.75, "r²SCAN": 0.07}, "doubts_on_the_cross_section": "A value over 4.6e-14 cm² passes what s-wave scattering allows at 300 K, so it only shows that the capture is very fast.", "direct_multiphonon_cross_section_at_300_K_cm²": {"HSE06": 2.9e-14, "DD-r²SCAN": 1.4e-13, "HISS": 1.1e-13, "r²SCAN": 2.3e-15}, "its_range_among_the_hybrids_in_decades": 0.7, "in_HSE06": {"coupling_eV_per_u½Å": 0.026, "coupling_taken_at": "v_Zn(+1)", "Sommerfeld_factor_at_300_K": 1.0, "coefficient_at_300_K_cm³_per_s": 3.5e-07, "cross_section_cm²": {"150 K": 2.4e-14, "450 K": 2.7e-14}, "its_activation_energy_near_300_K_eV": 0.0}}, "agreement_between_methods": {"the_level_lies": {"in the gap's lower half": "HSE06, DD-r²SCAN and HISS", "outside the gap": "r²SCAN"}, "the_lower_barrier_on_the_curves_is": {"the hole's": "HSE06, DD-r²SCAN, HISS and r²SCAN"}, "the_electron's_capture_is": {"inverted": "HSE06, DD-r²SCAN, HISS and r²SCAN"}, "the_hole's_capture_is": {"not inverted": "HSE06, DD-r²SCAN, HISS and r²SCAN"}, "range_of_λ_among_the_hybrids_as_percent_of_its_mean": 49}, "atoms_in_HSE06": {"orbital_that_takes_the_carrier": "By Löwdin's projections at x = 0.5 and one k-point, which can make like atoms differ, it has 37% on Se4 (mostly p), 13% on Se3 (mostly p) and 5% on Se8 (mostly p), and 17% on the half of the atoms that is furthest from the defect.", "bonds_and_near_distances_that_change_most_Å_from_+1_to_0": ["Se4–Se1 3.796 → 3.623", "Se4–Se2 3.802 → 3.635", "Se4–Se3 3.887 → 3.775", "Zn1–Se4 2.476 → 2.391", "Se4–Zn2 2.446 → 2.382", "Se4–Zn3 2.445 → 2.382", "Zn1–Se6 2.439 → 2.491", "Zn1–Se5 2.439 → 2.490", "Se7–Zn2 2.464 → 2.513"], "shortest_distances_between_a_vacancy's_neighbours_Å": ["Se–Se 2.40 → 2.40 (4.01 in the perfect crystal)", "Se–Se 3.62 → 3.62 (4.01 in the perfect crystal)", "Se–Se 3.63 → 3.63 (4.01 in the perfect crystal)", "Se–Se 3.80 → 3.62 (4.01 in the perfect crystal)", "Se–Se 3.80 → 3.64 (4.01 in the perfect crystal)", "Se–Se 3.89 → 3.77 (4.01 in the perfect crystal)"], "columns": "atom | place at x = 0, in Å from the defect's middle | move to x = 1, in Å | moments at x = 0 and 1, in μB | Bader charges likewise", "nearest_atoms": ["Se1 | -1.48 -0.82 0.87 | -0.02 -0.02 -0.03 | 0.01 0.00 | -0.43 -0.42", "Se2 | -1.49 0.88 -0.83 | -0.02 -0.02 -0.03 | 0.01 0.00 | -0.43 -0.42", "Se3 | 1.39 -1.29 -1.29 | -0.04 -0.04 -0.04 | 0.08 0.00 | -0.78 -0.80", "Se4 | 1.50 1.46 1.46 | -0.15 -0.12 -0.12 | 0.53 0.00 | -0.56 -0.80", "Zn1 | -0.04 2.83 2.83 | 0.15 -0.04 -0.04 | 0.02 0.00 | 0.85 0.84", "Zn2 | 2.90 -0.03 2.80 | -0.06 0.14 -0.06 | 0.01 0.00 | 0.85 0.84", "Zn3 | 2.90 2.80 -0.03 | -0.07 -0.06 0.13 | 0.01 0.00 | 0.85 0.84", "Se5 | -1.45 1.40 4.21 | 0.03 0.02 -0.02 | 0.00 0.00 | -0.85 -0.85", "Se6 | -1.45 4.21 1.40 | 0.03 -0.02 0.02 | 0.00 0.00 | -0.85 -0.86", "Se7 | 1.44 -1.37 4.27 | 0.02 0.02 -0.01 | 0.00 0.00 | -0.84 -0.84", "Se8 | 1.42 4.23 4.23 | 0.01 0.03 0.03 | 0.05 0.00 | -0.83 -0.85"]}, "curves_in_HSE06": {"columns": "x | Q in u½Å | the cell's energy in eV above its own minimum, of v_Zn(+1) | of v_Zn(0). Brackets mark a point that the curve leaves out, as one charge's electrons are changing their state there or before it, and a dash one that wasn't obtained.", "points": ["-3.50 | -12.68 | 2.586 | (4.616)", "-2.60 | -9.42 | 1.398 | 3.087", "-1.77 | -6.42 | 0.618 | 1.898", "-1.06 | -3.84 | 0.205 | 1.076", "0.00 | 0.00 | 0.000 | 0.258", "0.25 | 0.91 | 0.008 | 0.146", "0.50 | 1.81 | 0.029 | 0.065", "0.75 | 2.72 | (0.060) | 0.016", "1.00 | 3.62 | (0.099) | 0.000", "1.74 | 6.30 | (0.302) | 0.139", "2.54 | 9.19 | (0.776) | 0.598", "3.36 | 12.15 | – | 1.403", "4.20 | 15.21 | – | 2.609"]}, "host_crystal": {"primitive_cell_Å": ["2.8333 -2.8333 0.0000", "-2.8333 0.0000 -2.8333", "2.8333 2.8333 0.0000"], "supercell_matrix": [[-3, 0, 3], [-3, 0, -3], [-3, -6, -3]], "nearest_image_Å": 17, "means_over_directions_in_r²SCAN": {"optical_permittivity": 6.41, "static_permittivity": 9.46, "mean_longitudinal_optical_phonon_meV": 31}, "masses_of_one_band_and_valley_in_HSE06": {"electron": {"density_of_states": 0.13, "harmonic_mean": 0.13}, "hole": {"density_of_states": 0.92, "harmonic_mean": 0.28}}}, "notes_on_the_results": {"notes_with_values_in_HSE06_unless_they_name_another_method": ["The search for starts, in HSE06 or r²SCAN, met a state well under its own lowest v_Zn(+1), at this charge or another, in which the host had rearranged further or another defect had formed. That state wasn't taken as a start.", "In r²SCAN the search's lowest v_Zn(0) had a net spin of 2 μB, but that method's values here are at HSE06's spin.", "In r²SCAN the level lies outside the gap, so one of the two charges would give up its carrier to a band.", "In r²SCAN part of the carrier's orbital lies far from the defect's middle, so its values may depend on the cell's size."]}, "run_times": ["HSE06 relaxation and search for lower electronic states in our DFT code, 3 runs (215 atoms): 24 to 54 s each on one H100.", "HSE06 in our DFT code: both charges' relaxations, the points of both curves, and the searches for lower electronic states (215 atoms): 220 s on one H100.", "HSE06 relaxation of the perfect supercell, and band edges in the primitive cell, in our DFT code (216 atoms): 13 s on one H100.", "HSE06 electron–phonon couplings with the band edges in our DFT code (215 atoms): 175 s on one H100.", "DD-r²SCAN in our DFT code: both charges' relaxations, the points of both curves, and the searches for lower electronic states (215 atoms): 334 s on one H100.", "DD-r²SCAN relaxation of the perfect supercell, and band edges in the primitive cell, in our DFT code (216 atoms): 15 s on one H100.", "HISS in our DFT code: both charges' relaxations, the points of both curves, and the searches for lower electronic states (215 atoms): 280 s on one H100.", "HISS relaxation of the perfect supercell, and band edges in the primitive cell, in our DFT code (216 atoms): 26 s on one H100.", "r²SCAN in our DFT code: both charges' relaxations, the points of both curves, and the searches for lower electronic states (215 atoms): 4,691 s on 32 vCPUs (Intel Xeon).", "r²SCAN relaxation of the perfect supercell, and band edges in the primitive cell, in our DFT code (216 atoms): 143 s on 32 vCPUs (Intel Xeon)."]}